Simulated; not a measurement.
{"formula": "CuAuGa2", "space_group": "Imm2", "property": "orbital make-up of the electronic states", "method": {"name": "r²SCAN, with Löwdin's projections of the states", "program": "our DFT code", "known_error": "In our tests on 61 crystals, our DFT code and VASP agreed within 0.05 eV on a centre and 1 point on a share nine times in ten, but another choice of orbitals often changes a share by 10 to 60% of itself, and typically moves a centre by 0.1 eV, or by 0.3 for an early metal's d and 0.7 for a metal's p."}, "notes": ["Our DFT code projects the states on free atoms' orbitals, made orthogonal by Löwdin's method, and our own script averages over energy, so counts and shares are approximate.", "A shell's centre is the mean energy of the middle 80% of its filled states, over all its element's atoms, and its marks are the means around their 10% and 90% points. Its count includes its share of the bonds, so a formally empty shell has one too.", "Energies are from the Fermi level, and states are counted down to −12 eV, or −17 for Ga 4s and Ga 4p. A shell may have gaps between its marks, so its centre is a mean and needn't be a level. Weight in a distant band can pull a mark far out, and the centre too.", "Densities of states are of both spins, and are converged to about 5%, except beside narrow peaks and in dips. Those at the Fermi level are averaged over about 0.1 eV, so beside a steep edge they take in its tail.", "The rest of the states lies in shells that aren't named, such as most elements' outer s, or in no orbital, as between the atoms. Most metals' empty p shells aren't projected on, so their neighbours' counts and shares take in part of that weight.", "These states are calculated without spin–orbit coupling, which would split Au 5d."], "values": {"filled_shells": {"Cu 3d": {"electrons_per_atom": 9.7, "centre_eV": -3.48, "lower_mark_eV": -4.6, "upper_mark_eV": -2.7}, "Au 5d": {"electrons_per_atom": 9.6, "centre_eV": -5.41, "lower_mark_eV": -6.8, "upper_mark_eV": -3.5}, "Ga 4s": {"electrons_per_atom": 1.2, "centre_eV": -6.71, "lower_mark_eV": -10.1, "upper_mark_eV": -1.3}, "Ga 4p": {"electrons_per_atom": 2.3, "centre_eV": -4.12, "lower_mark_eV": -8.6, "upper_mark_eV": -0.8}}, "states_at_the_fermi_level_per_eV_per_atom": 0.26, "mean_states_per_eV_per_atom_in_ranges_from_the_fermi_level": {"−1.5 to 0 eV": 0.3, "−0.3 to 0 eV": 0.27, "0 to 0.3 eV": 0.21, "0 to 1.5 eV": 0.25}, "shares_at_the_fermi_level_percent": {"Ga 4p": 53, "Ga 4s": 17, "Cu 3d": 9, "Au 5d": 7, "the rest": 14}, "states_at_the_fermi_level_per_eV_per_atom_of_its_element": {"Cu 3d": 0.088, "Au 5d": 0.075, "Ga 4s": 0.085, "Ga 4p": 0.27}}, "structure": {"cell": {"a": 3.121, "b": 6.505, "c": 6.32}, "sites": [["Cu", "2a", 0, 0, 0], ["Au", "2b", 0, 0.5, 0.1358], ["Ga", "4d", 0, 0.3064, 0.756]], "relaxed_in": "r²SCAN", "starting_structure": "a calculated one from the Alexandria database"}, "ground_state": {"method": "r²SCAN", "program": "our DFT code", "energy_above_hull_meV_per_atom": 111, "magnetic_order": "none"}, "notes_on_the_results": {"notes": ["Within 1.5 eV of the Fermi level the density of states, per eV and atom and averaged over about 0.1 eV, is highest (0.37) at the lower end of that range. Within 1.5 eV of the Fermi level it is lowest (0.20) at +0.65 eV."]}, "run_times": {"this_property": ["Our DFT code, r²SCAN single point with density of states (4 atoms, 13×13×13 k-mesh, 23×23×23 k-mesh for the density of states): 51 s on 16 vCPUs (Intel Xeon)."]}}